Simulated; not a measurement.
{"formula": "Mn(BF4)F", "space_group": "C2/c", "property": "infrared spectrum", "method": {"name": "r²SCAN+U (U = 1.7 eV on Mn), from the harmonic vibrations at Γ and the Born charges, with those charges from Berry phases, and with the electronic permittivity in HSE06", "program": "dft", "known_error": "In our tests of r²SCAN on 200 measured infrared and Raman lines of 41 crystals, half of the frequencies were within 1.6% and nine in ten within 7%, soft ones worst, but no intensity was compared with a measurement; none of those tests was on a magnet."}, "notes": ["In our tests HSE06's electronic permittivity was 5% below the measured one in MnO, and 7 to 25% below PBEsol+U's in four oxides.", "By symmetry, the optical modes are 8Ag + 10Bg, seen in Raman spectra alone; and 10Au + 11Bu, seen in infrared spectra alone.", "Only a few kinds of bond are examined in naming a mode's motion, so it may also stretch others.", "The lines are at their harmonic, transverse frequencies. Stability away from Γ wasn't calculated. Intensities are areas, averaged over directions and for a mole of the formula as it's written. A relative one has the largest as 100, and is null where symmetry forbids the line. Brackets give the direction of the field that is absorbed. Only the main shares of the kinetic energy are given.", "The remaining notes are on the crystal's structure and ground state.", "In our tests on five chlorides and bromides, the gap in r²SCAN with a U was up to 1.5 eV too narrow. We have tested no fluoride, whose gap may be several eV too narrow.", "r²SCAN+U can choose the wrong magnetic order, or give one to a crystal that really has none."], "caution": "Some of these results are doubtful; see the notes after them.", "values": {"infrared_active_lines": 21, "strongest_line_cm-1": 1063, "its_intensity_km_per_mol": 796, "total_intensity_km_per_mol": 2831, "highest_polar_longitudinal_frequency_cm-1": 1172, "lines": [{"frequency_cm-1": 43, "symmetry": "Bg", "relative_intensity": null, "raman_active": true, "kinetic_energy": "F 96%"}, {"frequency_cm-1": 49, "symmetry": "Au (∥ b)", "relative_intensity": 0, "raman_active": false, "kinetic_energy": "F 100%", "motion": "turns BF₄ groups"}, {"frequency_cm-1": 60, "symmetry": "Bu (⊥ b)", "relative_intensity": 0, "raman_active": false, "kinetic_energy": "F 79%, Mn 20%", "motion": "turns BF₄ groups"}, {"frequency_cm-1": 75, "symmetry": "Bg", "relative_intensity": null, "raman_active": true, "kinetic_energy": "F 92%", "motion": "shifts BF₄ groups"}, {"frequency_cm-1": 76, "symmetry": "Ag", "relative_intensity": null, "raman_active": true, "kinetic_energy": "F 100%", "motion": "turns BF₄ groups"}, {"frequency_cm-1": 84, "symmetry": "Bu (⊥ b)", "relative_intensity": 0, "raman_active": false, "kinetic_energy": "F 58%, Mn 40%"}, {"frequency_cm-1": 105, "symmetry": "Bu (⊥ b)", "relative_intensity": 3, "raman_active": false, "kinetic_energy": "F 63%, Mn 33%"}, {"frequency_cm-1": 108, "symmetry": "Bg", "relative_intensity": null, "raman_active": true, "kinetic_energy": "F 97%", "motion": "turns BF₄ groups"}, {"frequency_cm-1": 134, "symmetry": "Ag", "relative_intensity": null, "raman_active": true, "kinetic_energy": "F 90%", "motion": "shifts BF₄ groups"}, {"frequency_cm-1": 145, "symmetry": "Bu (⊥ b)", "relative_intensity": 11, "raman_active": false, "kinetic_energy": "F 77%, Mn 23%"}, {"frequency_cm-1": 149, "symmetry": "Au (∥ b)", "relative_intensity": 4, "raman_active": false, "kinetic_energy": "F 54%, Mn 44%"}, {"frequency_cm-1": 154, "symmetry": "Bg", "relative_intensity": null, "raman_active": true, "kinetic_energy": "F 98%"}, {"frequency_cm-1": 155, "symmetry": "Au (∥ b)", "relative_intensity": 0, "raman_active": false, "kinetic_energy": "Mn 68%, F 31%"}, {"frequency_cm-1": 174, "symmetry": "Bu (⊥ b)", "relative_intensity": 4, "raman_active": false, "kinetic_energy": "Mn 53%, F 46%", "motion": "stretches Mn–F"}, {"frequency_cm-1": 181, "symmetry": "Bg", "relative_intensity": null, "raman_active": true, "kinetic_energy": "F 95%", "motion": "stretches Mn–F"}, {"frequency_cm-1": 200, "symmetry": "Au (∥ b)", "relative_intensity": 12, "raman_active": false, "kinetic_energy": "Mn 71%, F 27%", "motion": "stretches Mn–F"}, {"frequency_cm-1": 211, "symmetry": "Ag", "relative_intensity": null, "raman_active": true, "kinetic_energy": "F 98%"}, {"frequency_cm-1": 224, "symmetry": "Bu (⊥ b)", "relative_intensity": 14, "raman_active": false, "kinetic_energy": "F 63%, Mn 36%", "motion": "stretches Mn–F"}, {"frequency_cm-1": 338, "symmetry": "Au (∥ b)", "relative_intensity": 0, "raman_active": false, "kinetic_energy": "F 98%", "motion": "bends BF₄ groups"}, {"frequency_cm-1": 339, "symmetry": "Ag", "relative_intensity": null, "raman_active": true, "kinetic_energy": "F 100%", "motion": "bends BF₄ groups"}, {"frequency_cm-1": 363, "symmetry": "Ag", "relative_intensity": null, "raman_active": true, "kinetic_energy": "F 100%", "motion": "bends BF₄ groups"}, {"frequency_cm-1": 367, "symmetry": "Au (∥ b)", "relative_intensity": 0, "raman_active": false, "kinetic_energy": "F 58%, Mn 42%", "motion": "stretches Mn–F"}, {"frequency_cm-1": 374, "symmetry": "Au (∥ b)", "relative_intensity": 3, "raman_active": false, "kinetic_energy": "F 63%, Mn 37%", "motion": "bends BF₄ groups"}, {"frequency_cm-1": 482, "symmetry": "Bg", "relative_intensity": null, "raman_active": true, "kinetic_energy": "F 100%", "motion": "stretches Mn–F"}, {"frequency_cm-1": 511, "symmetry": "Bu (⊥ b)", "relative_intensity": 0, "raman_active": false, "kinetic_energy": "F 90%", "motion": "bends BF₄ groups"}, {"frequency_cm-1": 515, "symmetry": "Bg", "relative_intensity": null, "raman_active": true, "kinetic_energy": "F 91%", "motion": "bends BF₄ groups"}, {"frequency_cm-1": 525, "symmetry": "Bu (⊥ b)", "relative_intensity": 8, "raman_active": false, "kinetic_energy": "F 88%", "motion": "bends BF₄ groups"}, {"frequency_cm-1": 526, "symmetry": "Au (∥ b)", "relative_intensity": 0, "raman_active": false, "kinetic_energy": "F 92%", "motion": "bends BF₄ groups"}, {"frequency_cm-1": 527, "symmetry": "Ag", "relative_intensity": null, "raman_active": true, "kinetic_energy": "F 93%", "motion": "bends BF₄ groups"}, {"frequency_cm-1": 530, "symmetry": "Bu (⊥ b)", "relative_intensity": 25, "raman_active": false, "kinetic_energy": "F 79%, Mn 20%", "motion": "stretches Mn–F"}, {"frequency_cm-1": 542, "symmetry": "Bg", "relative_intensity": null, "raman_active": true, "kinetic_energy": "F 92%", "motion": "bends BF₄ groups"}, {"frequency_cm-1": 784, "symmetry": "Au (∥ b)", "relative_intensity": 1, "raman_active": false, "kinetic_energy": "F 100%", "motion": "stretches B–F symmetrically"}, {"frequency_cm-1": 787, "symmetry": "Ag", "relative_intensity": null, "raman_active": true, "kinetic_energy": "F 100%", "motion": "stretches B–F symmetrically"}, {"frequency_cm-1": 998, "symmetry": "Bu (⊥ b)", "relative_intensity": 81, "raman_active": false, "kinetic_energy": "B 80%, F 20%", "motion": "stretches B–F antisymmetrically"}, {"frequency_cm-1": 1021, "symmetry": "Ag", "relative_intensity": null, "raman_active": true, "kinetic_energy": "B 81%, F 19%", "motion": "stretches B–F antisymmetrically"}, {"frequency_cm-1": 1029, "symmetry": "Bg", "relative_intensity": null, "raman_active": true, "kinetic_energy": "B 81%, F 19%", "motion": "stretches B–F antisymmetrically"}, {"frequency_cm-1": 1041, "symmetry": "Au (∥ b)", "relative_intensity": 88, "raman_active": false, "kinetic_energy": "B 81%, F 19%", "motion": "stretches B–F antisymmetrically"}, {"frequency_cm-1": 1063, "symmetry": "Bu (⊥ b)", "relative_intensity": 100, "raman_active": false, "kinetic_energy": "B 81%, F 19%", "motion": "stretches B–F antisymmetrically"}, {"frequency_cm-1": 1089, "symmetry": "Bg", "relative_intensity": null, "raman_active": true, "kinetic_energy": "B 79%, F 21%", "motion": "stretches B–F antisymmetrically"}]}, "structure": {"cell": {"a": 7.731, "b": 7.23, "c": 7.581, "beta": 119.98}, "sites": [["Mn", "4a", 0, 0, 0], ["B", "4e", 0, 0.402, 0.25], ["F", "4e", 0, 0.9201, 0.25], ["F", "8f", 0.0135, 0.2902, 0.4082], ["F", "8f", 0.1699, 0.5134, 0.3256]], "relaxed_in": "r²SCAN+U (U = 1.7 eV on Mn)", "starting_structure": "a calculated one from the Alexandria database"}, "ground_state": {"method": "r²SCAN+U", "program": "dft", "energy_above_hull_meV_per_atom": 15, "magnetic_order": "antiferromagnetic"}, "notes_on_the_results": {"notes": ["The second strongest line, at 1041 cm⁻¹, is 88% as strong as the strongest, so a small error could make them change places.", "The Born charges, as means over directions and each element's atoms, are 2.33 for Mn, 2.46 for B and −0.96 for F. A line's dipole needn't follow from the mean Born charges, since their principal values run from −1.78 to −0.53 for F."]}, "run_times": {"this_property": ["r²SCAN+U finite-difference Γ-point phonons with their ground state (14 atoms, 63 k-points, spin-polarised): 2.1 min on 16 vCPUs (AMD EPYC).", "r²SCAN+U single point with Berry-phase polarisation, 22 runs (14 atoms, 5×5×5 k-mesh, spin-polarised): 8 to 30 s each on 16 vCPUs, summing to 5.0 min.", "HSE06 single point (14 atoms, 18 k-points, spin-polarised): 25 s on 16 vCPUs (Intel Xeon).", "HSE06 DFPT permittivity and Born charges with their ground state (14 atoms, 18 k-points, further k-points of its own for the field's response, spin-polarised): 4.1 min on 16 vCPUs (Intel Xeon).", "Together these used 3.1 vCPU-hours."]}}